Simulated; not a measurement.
{"series": "Capture at the levels of v_Zn in crystalline InGaZnO₄, with Ga and Zn ordered in rows", "what_changes": "the charge", "about": "These values are gathered from the members' own records, and the series may have further members that aren't given here. A pair of members is compared in the methods that have both. The methods disagree on it if two put it in opposite orders, each by more than any stated margin, and it's otherwise too close to tell if one is within that margin. Signs are counted likewise. A percentage is null where the mean size is within the margin. Agreement between methods doesn't show that they're right.", "quantities": [{"quantity": "the level above the valence band, in eV", "methods_and_checks": ["DFT, in supercells of 120 to 224 sites, with the screened hybrid HSE06, r²SCAN with 1/ε∞ of exact exchange (DD-r²SCAN), the middle-range hybrid HISS and plain r²SCAN. Each has its own band edges and its own curves, along the line between the two charges' minima. A small v is a vacancy. HSE06's levels passed their lab check, missing 55 measured ones, mostly in Si, Ge and GaN, by 0.13 eV on average (10% of the gap), while HISS's and r²SCAN's failed it. HSE06's differences within a host missed by 0.14 eV, nearly their own mean size, its only three in oxides were about 0.4 eV too shallow, and no gate oxide or silicon nitride was checked."], "members": [{"member": "(+1/0)", "note": "0 is never the stable charge. Its own record has further notes.", "HSE06": 1.29, "DD-r²SCAN": 1.86, "HISS": 1.83, "r²SCAN": 0.32}, {"member": "(-1/-2)", "note": "-1 is never the stable charge. Its own record has further notes.", "HSE06": 1.13, "DD-r²SCAN": 1.77, "HISS": 1.67, "r²SCAN": 0.51}], "agreement": {"margin": 0.03, "all methods": {"on_each_member's_sign": {"disagree": 0}, "on_each_pair's_order": {"agree": 0}}, "DD-r²SCAN against HSE06": {"on_each_member's_sign": {"disagree": 0}, "on_each_pair's_order": {"disagree": 0}, "mean_difference": 0.605, "mean_absolute_difference_as_percent_of_the_mean_size": 50.0, "mean_absolute_difference_in_changes_between_members_as_percent_of_their_mean_size": 43.8}, "HISS against HSE06": {"on_each_member's_sign": {"disagree": 0}, "on_each_pair's_order": {"disagree": 0}, "mean_difference": 0.54, "mean_absolute_difference_as_percent_of_the_mean_size": 44.6, "mean_absolute_difference_in_changes_between_members_as_percent_of_their_mean_size": 0.0}, "r²SCAN against HSE06": {"on_each_member's_sign": {"disagree": 0}, "on_each_pair's_order": {"agree": 0}, "mean_difference": -0.795, "mean_absolute_difference_as_percent_of_the_mean_size": 65.7, "mean_absolute_difference_in_changes_between_members_as_percent_of_their_mean_size": 218.7}}}, {"quantity": "the mean of the two charges' relaxation energies, in eV", "methods_and_checks": ["DFT, in supercells of 120 to 224 sites, with the screened hybrid HSE06, r²SCAN with 1/ε∞ of exact exchange (DD-r²SCAN), the middle-range hybrid HISS and plain r²SCAN. Each has its own band edges and its own curves, along the line between the two charges' minima. A small v is a vacancy. These missed their lab check: 20 in HSE06, mostly in GaN, were too large by 0.17 eV on average (53% of their mean), as an offset and not a factor, though changes within a host were good to 28%."], "members": [{"member": "(+1/0)", "note": "0 is never the stable charge. Its own record has further notes. r²SCAN's rests on an extended curve.", "HSE06": 1.41, "DD-r²SCAN": 1.55, "HISS": 1.64, "r²SCAN": 0.99}, {"member": "(-1/-2)", "note": "-1 is never the stable charge. Its own record has further notes. r²SCAN's rests on an extended curve.", "HSE06": 0.93, "DD-r²SCAN": 1.14, "HISS": 1.25, "r²SCAN": 0.38}], "agreement": {"margin": 0.03, "all methods": {"on_each_member's_sign": {"disagree": 0}, "on_each_pair's_order": {"disagree": 0}}, "DD-r²SCAN against HSE06": {"on_each_member's_sign": {"disagree": 0}, "on_each_pair's_order": {"disagree": 0}, "mean_difference": 0.175, "mean_absolute_difference_as_percent_of_the_mean_size": 15.0, "mean_absolute_difference_in_changes_between_members_as_percent_of_their_mean_size": 14.6}, "HISS against HSE06": {"on_each_member's_sign": {"disagree": 0}, "on_each_pair's_order": {"disagree": 0}, "mean_difference": 0.275, "mean_absolute_difference_as_percent_of_the_mean_size": 23.5, "mean_absolute_difference_in_changes_between_members_as_percent_of_their_mean_size": 18.7}, "r²SCAN against HSE06": {"on_each_member's_sign": {"disagree": 0}, "on_each_pair's_order": {"disagree": 0}, "mean_difference": -0.485, "mean_absolute_difference_as_percent_of_the_mean_size": 41.5, "mean_absolute_difference_in_changes_between_members_as_percent_of_their_mean_size": 27.1}}}, {"quantity": "the classical barrier to capturing an electron, in eV, where the level is in the gap and the curves give one under 2.5", "methods_and_checks": ["DFT, in supercells of 120 to 224 sites, with the screened hybrid HSE06, r²SCAN with 1/ε∞ of exact exchange (DD-r²SCAN), the middle-range hybrid HISS and plain r²SCAN. Each has its own band edges and its own curves, along the line between the two charges' minima. A small v is a vacancy. These missed their lab check: half of 16 in HSE06 were 0.12 to 2.3 eV where the measured activation energy is under 0.09, so a high one doesn't show that the real capture is slow."], "members": [{"member": "(+1/0)", "note": "0 is never the stable charge. Its own record has further notes. r²SCAN's rests on an extended curve.", "HSE06": 0.0, "DD-r²SCAN": 0.05, "HISS": 0.04, "r²SCAN": 0.01}, {"member": "(-1/-2)", "note": "-1 is never the stable charge. Its own record has further notes."}]}, {"quantity": "the classical barrier to capturing a hole, in eV, where the level is in the gap and the curves give one under 2.5", "methods_and_checks": ["DFT, in supercells of 120 to 224 sites, with the screened hybrid HSE06, r²SCAN with 1/ε∞ of exact exchange (DD-r²SCAN), the middle-range hybrid HISS and plain r²SCAN. Each has its own band edges and its own curves, along the line between the two charges' minima. A small v is a vacancy. These missed their lab check: half of 16 in HSE06 were 0.12 to 2.3 eV where the measured activation energy is under 0.09, so a high one doesn't show that the real capture is slow."], "members": [{"member": "(+1/0)", "note": "0 is never the stable charge. Its own record has further notes. HSE06's, DD-r²SCAN's, HISS's and r²SCAN's rest on an extended curve.", "HSE06": 0.0, "DD-r²SCAN": 0.05, "HISS": 0.01, "r²SCAN": 0.07}, {"member": "(-1/-2)", "note": "-1 is never the stable charge. Its own record has further notes. HSE06's, HISS's and r²SCAN's rest on an extended curve.", "HSE06": 0.04, "HISS": 0.06, "r²SCAN": 0.02}], "agreement": {"margin": 0.03, "all methods": {"on_each_member's_sign": {"agree": 0, "disagree": 0}, "on_each_pair's_order": {"agree": 0}}, "HISS against HSE06": {"on_each_member's_sign": {"disagree": 0}, "on_each_pair's_order": {"disagree": 0}, "mean_difference": 0.015, "mean_absolute_difference_as_percent_of_the_mean_size": null, "mean_absolute_difference_in_changes_between_members_as_percent_of_their_mean_size": 25.0}, "r²SCAN against HSE06": {"on_each_member's_sign": {"agree": 0, "disagree": 0}, "on_each_pair's_order": {"agree": 0}, "mean_difference": 0.025, "mean_absolute_difference_as_percent_of_the_mean_size": null, "mean_absolute_difference_in_changes_between_members_as_percent_of_their_mean_size": 225.0}}}]}